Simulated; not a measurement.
{"formula": "Tl2PbCu(NO2)6", "space_group": "Fmmm", "property": "lattice thermal conductivity", "of": {"temperature_K": 300}, "method": {"name": "the phonons' Boltzmann equation with three-phonon, four-phonon and isotope scattering but none by spins, and wave-like tunnelling between branches, on forces from r²SCAN", "program": "The DFT code, phono3py 4.13 and FourPhonon 1.3, with our own scripts for the force constants", "known_error": "In our tests near 300 K, some in PBEsol, crystals that were too anharmonic for this method or had imaginary modes came out at 0.3 to 4 times the measured value."}, "notes": ["The forces are those of the ferromagnetic state that was calculated, at 0 K. Heat that the spins carry is left out, and so is their scattering of phonons. That scattering would lower the lattice's part, above all where the spins are disordered. In our test at 300 K, MnF₂, MnO and MnTe, and NiO and Fe₂O₃ with a U, came out at 0.7 to 1.4 times their measured conductivities, but Cr₂O₃ at 3.4 times.", "Wavevectors q are in the reciprocal axes of the conventional cell.", "The vibrations are calculated without spin–orbit coupling, which can shift them with such heavy atoms.", "The remaining notes are on the crystal's structure and ground state.", "r²SCAN can choose the wrong magnetic order, or give one to a crystal that really has none."], "caution": "Some of these results are doubtful; see the notes after them.", "values": {"conductivity_W_per_m_K": null}, "structure": {"cell": {"a": 10.504, "b": 10.538, "c": 11.065}, "sites": [["Tl", "8f", 0.25, 0.25, 0.25], ["Pb", "4a", 0, 0, 0], ["Cu", "4b", 0, 0, 0.5], ["N", "8g", 0.3063, 0, 0], ["N", "8h", 0, 0.3061, 0], ["N", "8i", 0, 0, 0.2898], ["O", "16m", 0, 0.1009, 0.2302], ["O", "16n", 0.2457, 0, 0.0964], ["O", "16o", 0.1015, 0.2457, 0]], "relaxed_in": "r²SCAN", "starting_structure": "a measured one from the Crystallography Open Database"}, "ground_state": {"method": "r²SCAN", "program": "dft", "energy_above_hull_meV_per_atom": 130, "magnetic_order": "ferromagnetic", "kind_of_order_is_decided_in_this_method": false}, "notes_on_the_results": {"notes": ["The conductivity isn't settled, since at 300 K the calculated widths of its phonons are on average 62.8% of their frequencies, counting none as over 100%, and we trust this perturbation theory only up to 8%. Without four-phonon scattering, whose calculated rates are unsure once they are so high, the mean width would be 17.2%. The fitted force constants give no imaginary phonon.", "The solution itself came to 0.82 W/(m K), as a mean over directions. That and the figures below may be far off, and count as no values. In our tests, crystals that were too anharmonic mostly came out at 0.4 to 0.9 times their measured conductivities, but CuI at 4 times. The force constants were fitted to the forces in 62 randomly displaced supercells, with Born charges found by perturbation theory with PBEsol+U, on the crystal as relaxed in that, with a U of 7 eV on Cu.", "By direction, the solution came to 0.82 W/(m K) along a, 0.81 along b and 0.83 along c.", "The heat capacity is 2.15 MJ/(m³ K). In displacements as large as classical thermal motion's, the cubic forces are 15% of the harmonic ones. The strongest bonds set that figure, which says little of a loosely held atom. Over all the modes, most of which carry little heat, the phonons' widths are on average 62.8% of their frequencies, and would be 17.2% without four-phonon scattering. Four-phonon collisions make 51% of the scattering of those that carry the heat.", "Half of the heat is carried by phonons below 58 cm⁻¹, and nine tenths below 249, in a spectrum that reaches 1385 and whose widest gap runs from 845 to 1270. Half is carried by free paths of over 0.27 nm, in modes that hold 3.3% of the heat capacity. Half is carried by phonons that are faster than 1.2 km/s, and half by those that live longer than 0.22 ps. These medians follow whichever modes still carry the heat, so more scattering can raise them.", "By frequency, in steps of 50 cm⁻¹ from zero, the shares of the heat are 39, 23, 9, 14, 5 and 9%, with 1% above 300. By branch, counted from the lowest at each wavevector, the first 6 carry 5, 13, 4, 1, 2 and 1%, and the other 60 together 74%.", "These are the 8 modes with the largest shares of the heat on this mesh of 300 wavevectors, each with its number of equivalent wavevectors, its frequency, speed and lifetime, and their joint share: branch 2 at q = (1/5, 0, 0), ×2, 11 cm⁻¹, 1.6 km/s, 4.8 ps, 3.5%; branch 2 at q = (0, 0, 1/3), ×2, 12 cm⁻¹, 1.2 km/s, 4.8 ps, 3.5%; branch 3 at q = (0, 1/5, 0), ×2, 22 cm⁻¹, 3.0 km/s, 0.95 ps, 2.5%; branch 2 at q = (0, 1/5, 0), ×2, 8 cm⁻¹, 1.1 km/s, 4.7 ps, 1.8%; branch 9 at q = (1/5, 2/5, 1/3), ×8, 60 cm⁻¹, 2.0 km/s, 0.45 ps, 1.6%; branch 8 at q = (1/5, 1/5, 2/3), ×8, 50 cm⁻¹, 2.2 km/s, 0.28 ps, 1.3%; branch 7 at q = (1/5, 2/5, 1/3), ×8, 42 cm⁻¹, 2.0 km/s, 0.29 ps, 1.0%; branch 5 at q = (0, 0, 1/3), ×2, 28 cm⁻¹, 2.1 km/s, 0.42 ps, 1.0%. The modes nearest Γ also stand for the longer waves that the mesh misses, so their shares, and those of the lowest frequencies, depend on the mesh. The four-phonon rates are sampled at random, so the lifetime and share of a mode that is scattered mostly that way can be far off.", "It would be 12% higher without four-phonon scattering, the same with one isotope of each element, and the same by relaxation times, which treat every collision as resisting the flow. Tunnelling between modes gives 95% of it, or 0.77 W/(m K), which is left out of the shares of the heat above. In grains of 100 nm, whose walls scatter every phonon, it is 0.82 W/(m K), or 100% as much. That includes 0.77 W/(m K) of tunnelling, which was calculated again with the walls' scattering added to the modes' widths. Of the heat in those grains, tunnelling aside, half is carried below 59 cm⁻¹ and nine tenths below 250, and the lowest three branches carry 21%. Tunnelling isn't calculated again for the mean values without four-phonon scattering and with one isotope of each element, but is held at 0.77 W/(m K).", "By the fitted force constants, the lowest optical mode at Γ is 24 cm⁻¹, moving the atoms mostly along c, with 100% of its kinetic energy on Tl; and the lowest mode of the waves that double the cell, at the zone-boundary point q = (0, 1, 0), is 1 cm⁻¹, moving the atoms mostly along a, with 95% of its kinetic energy on Tl. Under 40 cm⁻¹ the fit can be off by tens of cm⁻¹, and can hide a weak instability. A mode can be low because its atoms are heavy, so these shares needn't show which atom is held most loosely.", "At 300 K its phonons are strongly damped. Heat then also shifts their frequencies, which is left out, and can change the value by a third or more. The widths and the four-phonon share may be too high, and the conductivity too low, since the crystal has stiff bonds, with phonons up to 1385 cm⁻¹, and where such bonds swing, as in a molecular ion, this method can overstate four-phonon scattering.", "A separate calculation of its harmonic spectrum, by frozen waves, found no imaginary mode at its own wavevectors.", "The remaining notes are on the crystal's structure and ground state.", "The crystal's relaxation began in space group Fm-3 with 22 atoms in the primitive cell, and didn't keep that symmetry.", "The magnetic order is undecided, since the lowest states are too close to rank with confidence. The spins lie 7.4 Å or more apart and hardly couple, so they would be paramagnetic at all but the lowest temperatures.", "Without a U, the gap in r²SCAN of a compound with moments on an open d shell can be several times too narrow."]}, "run_times": {"this_property": ["Drawing of randomly displaced supercells: 2 s on 4 vCPUs (AMD EPYC).", "r²SCAN single point, 68 runs (spin-polarised): from 30 s (66 atoms, 24 k-points) to 3.6 min (110 atoms, 30 k-points) on 16 vCPUs (AMD EPYC), summing to 1.9 h.", "PBEsol+U single point, 4 runs (22 atoms, spin-polarised): from 10 s to 14 s (both of those: 3×3×3 k-mesh) on 4 vCPUs (AMD EPYC), summing to 45 s.", "PBEsol+U single point (22 atoms, 128 k-points, spin-polarised): 13 s on 16 vCPUs (AMD EPYC).", "PBEsol+U search for the lowest filling of the orbitals, 2 runs (22 atoms, 2×2×2 k-mesh, spin-polarised, light settings): 10 to 46 s each on 4 vCPUs (AMD EPYC).", "PBEsol+U relaxation, 2 runs (22 atoms, spin-polarised): 13 s (5×5×5 k-mesh, 2 steps) and 21 s (4×4×4 k-mesh, 7 steps) on 16 vCPUs (AMD EPYC).", "PBEsol+U single point with band energies, 3 runs (22 atoms, 5×5×5 k-mesh, spin-polarised): from 14 s (bands at 10 k-points) to 22 s (bands at 90 k-points) on 16 vCPUs (AMD EPYC), summing to 51 s.", "PBEsol+U DFPT permittivity and Born charges with their ground state (22 atoms, 5×5×5 k-mesh, further k-points of its own for the field's response, spin-polarised): 3.1 min on 16 vCPUs (AMD EPYC).", "phono3py and FourPhonon, phonon Boltzmann transport with three-phonon scattering and randomly sampled four-phonon processes, after a fit of force constants to given forces (22 atoms, 300 three-phonon q-points): 4.0 min on 16 vCPUs (AMD EPYC).", "Together these used 32 vCPU-hours."]}}